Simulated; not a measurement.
{"formula": "Nb2SbO7F", "space_group": "Cmmm", "property": "Seebeck coefficient against doping and temperature", "of": {"carriers": "electrons"}, "method": {"name": "Boltzmann equation at a constant relaxation time, on HSE06's bands with spin–orbit coupling, as our own script fitted them to its levels and r²SCAN's", "program": "The DFT code and BoltzTraP2 26.3.1", "known_error": "In our only tests with gaps over 1 eV in r²SCAN, on three oxides and TiCoSb, whose gaps reach 2.2 eV, it fell short of all 14 measured coefficients, typically by a third."}, "notes": ["BoltzTraP2 interpolated the bands from 259 k-points that symmetry leaves distinct, and misses further points near the edges by about 1 meV.", "Each mass is that of one parabolic band with as many electrons and the same conductivity or Seebeck coefficient.", "The values without an axis are for grains of all orientations side by side.", "While one sign of carrier conducts, the coefficient depends on how the relaxation time changes with energy, and not on its length. The second set of values has scattering in proportion to the density of states, which in doped crystals missed measurements by more, nearly always falling short, and sometimes had the wrong sign.", "Doping only moves the Fermi level in the static crystal's bands, which is crude at 10²¹ per cm³. Phonon drag and polarons are left out, and whether the crystal can be so doped or so heated isn't calculated.", "The remaining notes are on the crystal's structure and ground state.", "The gap in r²SCAN is typically 20 to 30% too narrow, by our tests."], "values": {"net_doping_per_cm3": [1e+18, 1e+19, 1e+20, 1e+21], "seebeck_coefficient_microvolt_per_K": {"300 K": [-363, -177, -73, -65], "600 K": [-492, -303, -173, -103], "900 K": [-613, -419, -254, -132]}, "seebeck_coefficient_with_scattering_by_density_of_states_microvolt_per_K": {"300 K": [-312, -134, -2, -35], "600 K": [-405, -213, -48, -20], "900 K": [-479, -283, -105, -32]}, "seebeck_coefficient_by_axis_microvolt_per_K": {"a": {"300 K": [-362, -177, -58, -43], "600 K": [-473, -281, -136, -74], "900 K": [-571, -376, -208, -105]}, "b": {"300 K": [-362, -176, -52, -17], "600 K": [-464, -271, -115, -50], "900 K": [-547, -352, -178, -79]}, "c": {"300 K": [-365, -180, -120, -81], "600 K": [-554, -369, -254, -123], "900 K": [-694, -499, -322, -149]}}, "conductivity_over_relaxation_time_1e18_per_ohm_m_s": {"300 K": [0.078, 0.77, 6.6, 36], "600 K": [0.067, 0.66, 5.5, 36], "900 K": [0.052, 0.51, 4.6, 35]}, "conductivity_over_relaxation_time_by_axis_1e18_per_ohm_m_s": {"a": {"300 K": [0.093, 0.91, 7.5, 24], "600 K": [0.076, 0.74, 5.6, 23], "900 K": [0.051, 0.49, 4.1, 22]}, "b": {"300 K": [0.087, 0.86, 7.0, 13], "600 K": [0.07, 0.68, 4.8, 13], "900 K": [0.043, 0.42, 3.3, 13]}, "c": {"300 K": [0.054, 0.53, 5.4, 72], "600 K": [0.056, 0.57, 6.1, 71], "900 K": [0.062, 0.63, 6.5, 70]}}, "fermi_level_above_the_conduction_band_bottom_eV": {"300 K": [-0.04, 0.03, 0.19, 0.35], "600 K": [-0.15, -0.02, 0.13, 0.33], "900 K": [-0.31, -0.13, 0.07, 0.32]}, "conductivity_mass_in_electron_masses": {"300 K": [0.36, 0.37, 0.43, 0.78], "600 K": [0.42, 0.43, 0.51, 0.79], "900 K": [0.54, 0.55, 0.61, 0.81]}, "seebeck_mass_in_electron_masses": {"300 K": [0.36, 0.37, 0.54, 2.2], "600 K": [0.49, 0.52, 0.82, 1.9], "900 K": [0.84, 0.87, 1.1, 1.7]}, "highest_power_factor_over_relaxation_time_1e10_W_per_m_K2_s": {"300 K": 16, "600 K": 39, "900 K": 60}, "doping_at_that_power_factor_per_cm3": {"300 K": 7e+20, "600 K": 8e+20, "900 K": 9e+20}, "seebeck_coefficient_at_that_power_factor_microvolt_per_K": {"300 K": -76, "600 K": -115, "900 K": -138}, "with_a_coefficient_of_at_least_100_microvolt_per_K": {"highest_power_factor_over_relaxation_time_1e10_W_per_m_K2_s": {"300 K": 2.6}, "doping_at_that_power_factor_per_cm3": {"300 K": 2e+19}, "seebeck_coefficient_at_that_power_factor_microvolt_per_K": {"300 K": -120}}, "gap_of_these_bands_eV": 3.17}, "structure": {"cell": {"a": 6.45, "b": 10.726, "c": 3.817}, "sites": [["Nb", "4i", 0, 0.304, 0], ["Sb", "2a", 0, 0, 0], ["O", "2d", 0, 0, 0.5], ["O", "4j", 0, 0.3207, 0.5], ["O", "8p", 0.1871, 0.1481, 0], ["F", "2b", 0.5, 0, 0]], "relaxed_in": "r²SCAN", "starting_structure": "a calculated one, made by putting other elements into a structure from the Materials Project or the Crystallography Open Database and relaxing it with the learned potential PET-OMat"}, "ground_state": {"method": "r²SCAN", "program": "dft", "energy_above_hull_meV_per_atom": 0, "magnetic_order": "none"}, "notes_on_the_results": {"notes": ["The bands are r²SCAN's, corrected by a fit to HSE06's own levels at 43 k-points. Near the edges the fit misses a point that is left out of it by about 7 meV, on average.", "The bands have a gap of 3.17 eV, against a gap of 2.16 eV in r²SCAN with spin–orbit coupling.", "Within 0.3 eV of their bottom, the conduction bands have minima at Γ (one valley) and at a point near k = (0.25, 0.97, 0) (2 valleys, 0.24 eV higher). Here k is in the reciprocal axes of the conventional cell. Valleys with a barrier of under 15 meV between them count as one.", "The highest power factor is sought among the dopings of 10¹⁷ to 10²¹ per cm³ that give the coefficient the carriers' own sign, and leave the Fermi level within 0.5 eV of the gap. At 300 K its coefficient is under 100 μV/K in size, so the carriers' own conduction of heat would leave a poor thermoelectric."]}, "run_times": {"this_property": ["r²SCAN+SOC single point with band energies, 5 runs (11 atoms, 72 k-points): from 7 s (bands at 12 k-points) to 32 s (bands at 106 k-points) on 16 vCPUs, summing to 86 s.", "r²SCAN+SOC single point with band energies (11 atoms, 72 k-points, bands at 4 k-points): 15 s on 4 vCPUs (Intel Xeon).", "Gaussian-process model of a hybrid's correction to the bands, 3 runs: 1 s each on 4 vCPUs (AMD EPYC), summing to 3 s.", "HSE06+SOC single point with band energies, 2 runs (11 atoms, 45 k-points, light settings): 75 s (bands at 13 k-points) and 95 s (bands at 18 k-points) on 16 vCPUs (Intel Xeon).", "BoltzTraP2, band interpolation and Boltzmann transport (11 atoms, 8 bands, 259 irreducible k-points): 7 s on 4 vCPUs (AMD EPYC).", "BoltzTraP2, band interpolation and search for valleys (11 atoms, 8 bands, 259 irreducible k-points): 3 s on 4 vCPUs (AMD EPYC).", "Together these used 70 vCPU-minutes."]}}